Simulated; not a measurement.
{"formula": "YZrCo", "space_group": "P2_1/m", "property": "altermagnetism and spin splitting", "method": {"name": "r²SCAN", "program": "dft", "known_error": "Its classing of a given order agreed with a second analysis for all 137 antiferromagnets in our tests, so it is as sure as the calculated order and structure."}, "notes": ["The remaining notes are on the crystal's structure and ground state.", "r²SCAN puts the magnetic metals Cr, Fe and Co too low in energy beside many of their compounds, so one that has been made can seem unstable, most of all where that element is among its competing phases.", "r²SCAN can give a metal moments that are too large, or that the real one lacks, and can choose the wrong order."], "structure": {"cell": {"a": 5.484, "b": 4.274, "c": 5.854, "beta": 104.42}, "sites": [["Y", "2e", 0.0763, 0.25, 0.2799], ["Zr", "2e", 0.4635, 0.25, 0.8099], ["Co", "2e", 0.6205, 0.25, 0.4276]], "relaxed_in": "r²SCAN", "starting_structure": "a calculated one from the Alexandria database"}, "values": {"is_altermagnet": false, "largest_spin_moment_within_a_sphere_μB": 0.93}, "ground_state": {"method": "r²SCAN", "program": "dft", "energy_above_hull_meV_per_atom": 161, "magnetic_order": "antiferromagnetic"}, "notes_on_the_results": {"notes": ["In the calculated order, spins are parallel out to 4.27 Å, and opposed in all of the Co–Co pairs at 4.57 Å and in none at 5.30 Å. The real crystal's pattern can be another.", "It isn't an altermagnet, since a translation takes one spin's atoms to the other's, which makes the two spins' bands the same at every k-point. None of the orders that were searched is one."]}}